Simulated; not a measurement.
{"material": "amorphous In₆₆Ga₂₂Si₁₂ oxide", "family": "amorphous oxide semiconductors", "design": {"base": "In", "second": "Si", "second_percent": 12, "third": "Ga", "third_percent": 22, "fourth": null, "fourth_percent": 0}, "nominal_atomic_percent": {"Ga": 8.59, "In": 25.78, "O": 60.94, "Si": 4.69}, "method": "The learned potential PET-MAD-S 1.6 cooled 6 melts of about 100 atoms (starting temperature 3100 to 3700 K) at 68 to 82 K/ps, with its pressure corrected to DFT's, to 45% of their starting temperature, and then to 300 K in a few ps. r²SCAN+rVV10 then relaxed each glass's atoms and volume at 0 K. Springs kept the hot anions from pairing. So fast a quench leaves more disorder than a real glass has, and the composition may really crystallise or unmix. VASP then calculated the cells in r²SCAN+rVV10 at one k-point, without spin. A cell counts as relaxed if no force is over 0.15 eV/Å. A learned potential proposes how the ions follow a strain or a field, and directions in which it slides are pinned. That can leave one cell's modulus a fifth too high. The moduli are Voigt's averages, an upper bound. Neighbours are counted within 1.32 times the cation's usual distance to its three nearest anions, and their means are over the cations. The mean bond length averages each kind of bond's median. The formation energy is from the elements' crystals and molecules, whose runs had their own cutoff and k-meshes, with no correction. The electrons' responses are plain r²SCAN's. ε∞ is from our DFT code, by perturbation theory on a 3×3×3 mesh, with the cells as VASP had relaxed them. The ions' part of κ is VASP's, with Born charges from a finite field at one k-point. The spectrum is VASP's, of independent electrons on a 3×3×3 mesh, with the empty bands raised by HSE06's shift. Tauc's line is fitted where α is 30,000 to 200,000 per cm, and no gap is given where it ends well below the cells' lowest transitions. The index is at 633 nm, from our DFT code's ε∞, with that spectrum's dispersion.", "check_against_measurements": {"summary": "Against measurements on dense films and bulk glasses of oxides and oxynitrides, this method's mean error, and its root-mean-square error in a change, were: density 1% low and 5% (45 cases); Young's modulus 18% low and 21% (29 cases); index 1% high and 3% (34 cases); dielectric constant κ 3% low and 37% (76 cases); Tauc gap 13% low and 23% (31 cases, and 1 with no value). Over amorphous materials of all sorts, they were 1% high and 2% for 50 bond lengths, and 1% high and 13% for 53 coordination numbers. No formation energy or thermal conductivity was compared. Those cases had ε∞ from VASP's finite field at one k-point, so the index and κ with our DFT code's ε∞ haven't been compared with measurements.", "properties": {"density": {"bar": "met", "least_change_taken_as_resolved": "12%"}, "Young's modulus": {"bar": "missed, with an error in a change of 21% (23% among films), against a bar of 11% and 64% for predicting no change", "least_change_taken_as_resolved": "26%"}, "refractive index": {"bar": "missed, with an error in a change of 4.1% among films, against a bar of 3.5% and 19% for predicting no change", "least_change_taken_as_resolved": "7%"}, "dielectric constant κ": {"bar": "missed, with an error in a change of 37% (45% among films), against a bar of 15% and 90% for predicting no change", "least_change_taken_as_resolved": "57%"}, "mean bond length": {"bar": "missed, with an error in a change of 2.7% among films, against a bar of 2% and 22% for predicting no change", "least_change_taken_as_resolved": "4%"}, "mean coordination number": {"bar": "missed, with an error in a change of 13% (15% among films), against a bar of 10% and 69% for predicting no change", "least_change_taken_as_resolved": "17%"}}}, "density_g_per_cm3": {"mean": 6.029, "standard_error": 0.03, "cells": 6}, "youngs_modulus_gpa": {"mean": 104.197, "standard_error": 4.452, "cells": 6}, "refractive_index": {"mean": 2.035, "standard_error": 0.007, "cells": 4}, "static_dielectric_constant": {"mean": 15.014, "standard_error": 0.949, "cells": 4}, "mean_coordination": {"mean": 5.244, "standard_error": 0.047, "cells": 6}, "mean_bond_length_angstrom": {"mean": 2.061, "standard_error": 0.003, "cells": 6}, "formation_energy_ev_per_atom": {"mean": -1.988, "standard_error": 0.007, "cells": 6}, "reuss_lower_bound_on_youngs_modulus_gpa": 92.354, "neighbours": {"Ga": {"O": {"number": 4.608, "median_distance_angstrom": 1.898}}, "In": {"O": {"number": 5.671, "median_distance_angstrom": 2.159}}, "O": {"Ga": {"number": 0.644, "median_distance_angstrom": 1.898}, "In": {"number": 2.408, "median_distance_angstrom": 2.159}, "Si": {"number": 0.31, "median_distance_angstrom": 1.637}}, "Si": {"O": {"number": 4.036, "median_distance_angstrom": 1.637}}}, "notes_on_the_results": {"remarks": ["HSE06's highest filled and lowest empty levels at Γ, which may be a defect's, lie 2.46, 2.67, 2.67, 2.62 eV apart in the cells. It puts the six levels on each side of the gap 1.13 eV further apart, on average, than r²SCAN does.", "No Tauc gap is given, since the fitted line ends below the cells' lowest transitions.", "The cells' own indices are 2.022, 2.025, 2.048, 2.044, and those cells' mean density is 6.029 g/cm³."]}, "run_times": ["r²SCAN response to a field in our DFT code, 4 runs (97 to 100 atoms): 26 to 33 s each on one H100."]}